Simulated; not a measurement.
{"formula": "ZnCrSF5", "space_group": "P1", "property": "electric field gradients and quadrupole couplings", "method": {"name": "r²SCAN+U (U = 1 eV on Cr)", "program": "dft", "known_error": "In our tests on 74 crystals, none a known magnet or with a U, 83 quadrupole couplings lay typically 10% from the measured ones, but small ones can be far off, and in four salts with nearly degenerate d orbitals Fe's Mössbauer splittings were mostly 1.6 to 3 times too large."}, "notes": ["The gradients are for atoms at rest. Vzz is the tensor's principal value of largest size. A coupling is the size of eQVzz/h, for the isotope's tabulated quadrupole moment Q (Stone, IAEA, INDC(NDS)-0833, 2021). A site's number counts its element's sites in the structure's order.", "The gradients are those of the magnetic state, whose order, uneven filling of the orbitals or slight distortion can give a site a gradient or an asymmetry that the structure's symmetry forbids. Where it makes a site's atoms differ, the largest is given. An NQR line leaves out the hyperfine field of that order, which would split it.", "The remaining notes are on the crystal's structure and ground state.", "In our tests on five chlorides and bromides, the gap in r²SCAN with a U was up to 1.5 eV too narrow. We have tested no fluoride, whose gap may be several eV too narrow.", "r²SCAN+U can choose the wrong magnetic order, or give one to a crystal that really has none."], "caution": "Some of these results are doubtful; see the notes after them.", "values": {"sites": {"Zn1": {"Vzz_1e21_V_per_m2": 5.33, "asymmetry": 0.17, "Vzz_axis": "at 72° to its shortest bond (to F)", "isotope": "67Zn", "quadrupole_coupling_size_MHz": 15.7, "highest_NQR_line_MHz": 4.69}, "Zn2": {"Vzz_1e21_V_per_m2": -3.64, "asymmetry": 0.41, "Vzz_axis": "at 49° to its shortest bond (to F)", "isotope": "67Zn", "quadrupole_coupling_size_MHz": 10.7, "highest_NQR_line_MHz": 3.13}, "Cr1": {"Vzz_1e21_V_per_m2": -2.01, "asymmetry": 0.3, "isotope": "53Cr", "quadrupole_coupling_size_MHz": 7.28, "highest_NQR_line_MHz": 3.69}, "Cr2": {"Vzz_1e21_V_per_m2": -1.44, "asymmetry": 0.23, "isotope": "53Cr", "quadrupole_coupling_size_MHz": 5.21, "highest_NQR_line_MHz": 2.63}, "S1": {"Vzz_1e21_V_per_m2": -18.4, "asymmetry": 0.84, "isotope": "33S", "quadrupole_coupling_size_MHz": 30.8, "highest_NQR_line_MHz": 17.1}, "S2": {"Vzz_1e21_V_per_m2": -32.5, "asymmetry": 0.87, "isotope": "33S", "quadrupole_coupling_size_MHz": 54.6, "highest_NQR_line_MHz": 30.5}, "F1": {"Vzz_1e21_V_per_m2": 9.84, "asymmetry": 0.65}, "F2": {"Vzz_1e21_V_per_m2": 16.6, "asymmetry": 0.47}, "F3": {"Vzz_1e21_V_per_m2": 10.6, "asymmetry": 0.5}, "F4": {"Vzz_1e21_V_per_m2": 10.7, "asymmetry": 0.57}, "F5": {"Vzz_1e21_V_per_m2": 11.6, "asymmetry": 0.29}, "F6": {"Vzz_1e21_V_per_m2": 11.9, "asymmetry": 0.27}, "F7": {"Vzz_1e21_V_per_m2": 10.1, "asymmetry": 0.61}, "F8": {"Vzz_1e21_V_per_m2": 11.1, "asymmetry": 0.38}, "F9": {"Vzz_1e21_V_per_m2": 11.6, "asymmetry": 0.26}, "F10": {"Vzz_1e21_V_per_m2": 11.2, "asymmetry": 0.2}}}, "structure": {"cell": {"a": 6.148, "b": 6.894, "c": 7.156, "alpha": 62.41, "beta": 79.26, "gamma": 95.75}, "sites": [["Zn", "1a", 0, 0, 0], ["Zn", "1a", 0.4246, 0.3697, 0.3742], ["Cr", "1a", 0.9195, 0.4895, -0.0137], ["Cr", "1a", 0.9191, 0.4747, 0.4943], ["S", "1a", 0.2342, 0.0715, 0.3584], ["S", "1a", 0.3343, 0.177, 0.0483], ["F", "1a", 0.2426, 0.5816, 0.3863], ["F", "1a", 0.2197, 0.4447, 0.8927], ["F", "1a", 0.6333, 0.5423, 0.0818], ["F", "1a", 0.5989, 0.3447, 0.5787], ["F", "1a", 0.8579, 0.7472, 0.2931], ["F", "1a", 0.8826, 0.5793, 0.7012], ["F", "1a", 0.8085, 0.1845, 0.0739], ["F", "1a", 1.063, 0.7872, -0.1019], ["F", "1a", 0.9484, 0.3821, 0.2781], ["F", "1a", 0.9916, 0.2019, 0.692]], "relaxed_in": "r²SCAN+U (U = 1 eV on Cr)", "starting_structure": "a calculated one from the Alexandria database"}, "ground_state": {"method": "r²SCAN+U", "program": "dft", "energy_above_hull_meV_per_atom": 175, "magnetic_order": "ferrimagnetic"}, "notes_on_the_results": {"notes": ["Where the asymmetry is near 1, Vzz's sign and axis say little.", "The remaining notes are on the crystal's structure and ground state.", "The crystal's relaxation moved far from the starting structure.", "Its opposed Cr moments are equal, as in an antiferromagnet, and it counts as ferrimagnetic only because no symmetry relates their sites."]}, "run_times": {"this_property": ["r²SCAN+U single point with electric field gradients (16 atoms, 180 k-points, spin-polarised): 61 s on 16 vCPUs (AMD EPYC)."]}}